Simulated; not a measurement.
{"formula": "TcO2", "space_group": "P2_1/c", "property": "a calculation that gave no result", "of": {"calculation": "magnetocrystalline anisotropy", "settings": {"functional": "r2SCAN", "self-consistent": false}}, "method": {"name": "magnetocrystalline anisotropy, for the crystal as relaxed in r²SCAN", "program": "dft"}, "notes": ["The remaining notes are on the crystal's structure and ground state.", "r²SCAN can choose the wrong magnetic order, or give one to a crystal that really has none."], "caution": "The crystal's structure or ground state is in some doubt; see the notes after the results.", "structure": {"cell": {"a": 5.508, "b": 4.804, "c": 5.533, "beta": 117.84}, "sites": [["Tc", "4e", 0.2375, 0.0079, 0.2208], ["O", "4e", 0.1139, 0.7015, 0.3791], ["O", "4e", 0.3938, 0.1839, 0.5944]], "relaxed_in": "r²SCAN", "starting_structure": "a calculated one from the Materials Project"}, "ground_state": {"method": "r²SCAN", "program": "dft", "energy_above_hull_meV_per_atom": 0, "magnetic_order": "antiferromagnetic"}, "notes_on_the_results": {"notes": ["The anisotropy is not settled, since second variation couldn't be solved, and self-consistent runs alone aren't made for an order of so low a symmetry. The finest k-mesh has 64 points, with a smearing of 0.05 eV.", "The remaining notes are on the crystal's structure and ground state.", "Without a U, the gap in r²SCAN of a compound with moments on an open d shell can be several times too narrow."]}, "run_times": {"this_calculation": ["r²SCAN single point with force-theorem magnetic anisotropy, stopped by an error (24 atoms, 64 k-points, spin-polarised): 74 s on 16 vCPUs (AMD EPYC).", "r²SCAN single point (24 atoms, 64 k-points, spin-polarised): 31 s on 16 vCPUs (AMD EPYC).", "pymatgen, Ewald sums of magnetic dipoles: 2 s on 4 vCPUs (AMD EPYC).", "Together these used 28 vCPU-minutes."]}}